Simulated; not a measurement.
{"formula": "MoFeRh6", "space_group": "P4/mmm", "property": "relaxed structure and formation energy", "method": {"name": "r²SCAN", "program": "dft", "known_error": "On magnetic metals in our tests, it missed measured formation enthalpies by 0.08 eV per atom and volumes by 2% on average. Its competing phases and elements may have used any of our builds. Put on one zero, their energies agreed within 0.13 meV per atom in nine of ten, but about one magnetic run in fifty ended in another state."}, "notes": ["A learned potential took the relaxation's first steps, and DFT finished it. No distortion of lower symmetry was looked for, except any that an order of spins or orbitals brings, so the crystal may be unstable against one.", "The hull is built from a list of measured and predicted phases of these elements, in the same method. Most of those were relaxed by a learned potential and then loosely by DFT, which in a few left the potential's cell as it was.", "In our tests the cohesive energies of 22 transition metals missed by 0.4 eV per atom on average, and a compound carries its elements' errors in proportion.", "The states at the Fermi level are averaged over about 0.1 eV.", "A label such as Rh1 counts that element's sites, in the structure's order.", "The formation energy is relative to bcc Mo, ferromagnetic bcc Fe and fcc Rh.", "Our list of phases has no other structure of this formula, so none was compared.", "r²SCAN puts the magnetic metals Cr, Fe and Co too low in energy beside many of their compounds, so one that has been made can seem unstable, most of all where that element is among its competing phases. In our tests, the formation energies of CoSb, Co₂P, Zr₂Co, HfCo₂, FeGe, FeSi and Cr₃Si lay about 0.1 to 0.2 eV per atom above measured ones, but those of Pt's alloys with Cr or Fe (CrPt₃, FePt, FePt₃ and Fe₃Pt) lay about as far below.", "r²SCAN can give a metal moments that are too large, or that the real one lacks, and can choose the wrong order."], "structure": {"cell": {"a": 3.808, "c": 7.601}, "sites": [["Mo", "1a", 0, 0, 0], ["Fe", "1b", 0, 0, 0.5], ["Rh", "1c", 0.5, 0.5, 0], ["Rh", "1d", 0.5, 0.5, 0.5], ["Rh", "4i", 0, 0.5, 0.2484]], "relaxed_in": "r²SCAN", "before_relaxation": {"source": "a calculated one from the Alexandria database", "space_group": "P4/mmm", "cell": {"a": 3.838, "c": 7.673}, "sites": [["Mo", "1a", 0, 0, 0], ["Fe", "1b", 0, 0, 0.5], ["Rh", "1c", 0.5, 0.5, 0], ["Rh", "1d", 0.5, 0.5, 0.5], ["Rh", "4i", 0, 0.5, 0.2495]]}}, "values": {"formation_energy_eV_per_atom": -0.189, "energy_above_hull_meV_per_atom": 10, "cohesive_energy_eV_per_atom": 5.56, "band_gap_eV": 0.0, "states_at_fermi_level_per_eV_per_atom": 0.65, "unenhanced_sommerfeld_coefficient_mJ_per_K2_per_mol_of_atoms": 1.53, "density_g_per_cm3": 11.59, "volume_Å3_per_atom": 13.78, "magnetic_order": "antiferromagnetic", "kind_of_order_is_decided_in_this_method": true, "net_moment_μB_per_formula_unit": 0.0, "dimensions_of_bonding": 3, "is_polar": false, "nearest_neighbours_Å": {"Mo–Rh": 2.68, "Rh–Rh": 2.68, "Fe–Rh": 2.69}, "neighbours": {"Mo": "12 Rh (8 at 2.68 and 4 at 2.69 Å) [cuboctahedron]", "Fe": "12 Rh (4 at 2.69 and 8 at 2.70 Å) [cuboctahedron]", "Rh1": "8 Rh at 2.68 Å and 4 Mo at 2.69 Å [cuboctahedron]", "Rh2": "4 Fe at 2.69 Å and 8 Rh at 2.70 Å [cuboctahedron]", "Rh3": "2 Mo at 2.68 Å, 8 Rh (2 at 2.68, 4 at 2.69 and 2 at 2.70 Å) and 2 Fe at 2.70 Å [cuboctahedron]"}, "shortest_distances_of_other_pairs_Å": {"Mo–Fe": 3.8, "Mo–Mo": 3.81, "Fe–Fe": 3.81}, "lowest_mixture_of_other_formulas": [{"formula": "MoRh8", "space_group": "I4/mmm", "share_of_atoms": 0.45, "formation_energy_eV_per_atom": -0.137, "structure_is_from": "OQMD"}, {"formula": "MoRh3", "space_group": "P6_3/mmc", "share_of_atoms": 0.3, "formation_energy_eV_per_atom": -0.262, "structure_is_from": "the Materials Project"}, {"formula": "FeRh", "space_group": "Pm-3m", "share_of_atoms": 0.25, "formation_energy_eV_per_atom": -0.235, "structure_is_from": "the Materials Project"}], "energy_above_that_mixture_meV_per_atom": 10}, "run_times": {"relaxation_and_ground_state": ["The learned potential PET-OMat, first guess at the structure, which DFT may not use (8 atoms): 11 s on 4 vCPUs (Intel Xeon).", "r²SCAN single point, 10 runs: from 9 s (8 atoms, 72 k-points, spin-polarised) to 42 s (16 atoms, 200 k-points, spin-polarised, light settings) on 4 vCPUs (AMD EPYC), summing to 3.4 min.", "r²SCAN single point, 3 runs (16 atoms, spin-polarised): from 12 s (192 k-points, light settings) to 18 s (392 k-points) on 16 vCPUs (AMD EPYC), summing to 44 s.", "r²SCAN relaxation (8 atoms, 384 k-points, spin-polarised, 4 steps): 10 s on 16 vCPUs (AMD EPYC).", "r²SCAN single point with band energies (16 atoms, 392 k-points, bands at 111 k-points, spin-polarised): 39 s on 16 vCPUs (AMD EPYC).", "Together these used 39 vCPU-minutes."]}}